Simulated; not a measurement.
{"formula": "AgBC4N4", "space_group": "P-43m", "property": "electric field gradients and quadrupole couplings", "method": {"name": "r²SCAN", "program": "dft", "known_error": "In our tests on 74 crystals, 83 quadrupole couplings of various elements lay typically 10% from the measured ones, and within 25% four times in five, though small ones can be far off."}, "notes": ["The gradients are for atoms at rest. Vzz is the tensor's principal value of largest size. A coupling is the size of eQVzz/h, for the isotope's tabulated quadrupole moment Q (Stone, IAEA, INDC(NDS)-0833, 2021).", "The remaining notes are on the crystal's structure and ground state.", "The gap in r²SCAN is typically 20 to 30% too narrow, by our tests."], "structure": {"cell": {"a": 5.744}, "sites": [["Ag", "1a", 0, 0, 0], ["B", "1b", 0.5, 0.5, 0.5], ["C", "4e", 0.3408, 0.3408, 0.3408], ["N", "4e", 0.2251, 0.2251, 0.2251]], "relaxed_in": "r²SCAN", "starting_structure": "a calculated one from the Materials Project"}, "values": {"sites": {"Ag": {"Vzz_1e21_V_per_m2": 0.0}, "B": {"Vzz_1e21_V_per_m2": 0.0}, "C": {"Vzz_1e21_V_per_m2": -4.57, "asymmetry": 0.0}, "N": {"Vzz_1e21_V_per_m2": -7.33, "asymmetry": 0.0, "Vzz_axis": "along ⟨111⟩ (towards a neighbouring C)", "isotope": "14N", "quadrupole_coupling_size_MHz": 3.62, "highest_NQR_line_MHz": 2.72}}}, "ground_state": {"method": "r²SCAN", "program": "dft", "energy_above_hull_meV_per_atom": 585, "magnetic_order": "none"}, "notes_on_the_results": {"notes": ["Among the atoms of N, Vzz lies along 4 different directions.", "By Löwdin's projections, N's p orbital along the axis of Vzz holds 1.50 electrons, and the two across it 1.13 each on average. These counts move charge from anions to cations, so they compare only between sites with like neighbours, and to about 0.03 electron. In our tests such counts followed large changes of a gradient, but not always those of about 10%."]}, "run_times": {"this_property": ["r²SCAN single point with electric field gradients (10 atoms, 256 k-points): 6 s on 4 vCPUs (AMD EPYC).", "r²SCAN single point (10 atoms, 256 k-points): 7 s on 4 vCPUs (AMD EPYC).", "Together these used 52 vCPU-seconds."]}}